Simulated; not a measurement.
{"formula": "La2Pt4GaSb3", "space_group": "P-4m2", "property": "optical response and colour of a metal", "method": {"name": "r²SCAN", "program": "dft", "known_error": "In our tests on 21 metals, its reflectance near 633 nm missed the measured one by 4 percentage points in the median, but by 19 to 28 in copper, TiN and AuAl₂, and in an earlier test by 38 in VN."}, "notes": ["The spectrum is that of independent particles, without local fields or spin–orbit coupling. The free electrons' damping isn't calculated, but taken as 0.1 eV. The transitions between bands are smeared by 0.1 eV, and their lifetimes, which would smooth peaks and dips, are left out.", "A reflectance is a flat surface's at normal incidence, and the colour is that of its mirror reflection in daylight. They and ε are means over polarisations. The film is free-standing and has that mean ε, and the sunlight is AM1.5G. The sphere is far smaller than the wavelength, and a value for a range is a mean over photon energy.", "r²SCAN misplaces the f levels of La, so the transitions from or to them are unreliable.", "The lowest plasmon is taken as the first energy at which ε₁ rises through zero with an ε₂ under 2, or under 5 if that zero is sharp. The strongest peak of energy loss can lie far higher. Over 8 eV ε₁ often grazes zero, so the plasmon can be many eV wide, and another zero could have counted. Its energy hasn't been tested against measurement."], "values": {"unscreened_plasma_energy_of_free_electrons_eV": 4.27, "least_unscreened_plasma_energy_over_polarisations_eV": 3.49, "polarisation_of_plasmon_and_onset": "across c", "lowest_plasmon_eV": 12.97, "interband_onset_eV": null, "reflectance_percent": {"450 nm": 43, "550 nm": 45, "633 nm": 48, "650 nm": 48}, "permittivity_at_633_nm": {"ε1": 2.7, "ε2": 17}, "interband_ε2": {"0.5 eV": 45, "0.75 eV": 26, "1 eV": 19, "1.25 eV": 14, "1.5 eV": 13, "2 eV": 16, "3 eV": 11, "5 eV": 7.8}, "colour_CIELAB": {"L*": 74, "a*": 0, "b*": 3, "C*": 3}, "sunlight_absorbed_by_an_opaque_piece_percent": 47, "daylight_through_a_10_nm_film_percent": 30, "width_of_hyperbolic_range_eV": 0.0, "absorption_of_a_small_sphere_in_water_um2_per_um3": {"400 to 700 nm": 17, "700 to 1350 nm": 8.1}, "mean_interband_ε2_from_800_to_2500_nm": 21}, "structure": {"cell": {"a": 4.568, "c": 10.523}, "sites": [["La", "2g", 0, 0.5, 0.2472], ["Pt", "1a", 0, 0, 0], ["Pt", "1b", 0.5, 0.5, 0], ["Pt", "2g", 0, 0.5, 0.619], ["Ga", "1c", 0.5, 0.5, 0.5], ["Sb", "1d", 0, 0, 0.5], ["Sb", "2g", 0, 0.5, 0.8671]], "relaxed_in": "r²SCAN", "starting_structure": "a calculated one from the Alexandria database"}, "ground_state": {"method": "r²SCAN", "program": "dft", "energy_above_hull_meV_per_atom": 21, "magnetic_order": "none"}, "notes_on_the_results": {"notes": ["The free electrons' plasma energy is 4.27 eV (4.6 across c and 3.5 along c). The plasmon is given for light polarised across c, where the crystal conducts best. That polarisation's ε₁ first rises through zero at 1.30 eV, but with an ε₂ of 14 that is too damped to count as a plasmon. The lowest zero that is sharp, or has little loss, is the plasmon at 12.97 eV.", "Up to 8 eV, the mean ε₂ of the transitions between bands has a local peak of 17 at 1.9 eV. For light polarised across c, the ε₂ of the transitions between bands is already over 1 at 0.3 eV, the lowest energy that is looked at, so no onset is given. A clear window, in which it stays under 1 just above the plasmon, is looked for only where the plasmon lies under 5 eV.", "At 633 nm, depending on the polarisation, it reflects 49% across c and 47% along c, a contrast of 2 points.", "The absorption of a small sphere of it in water has no strong, clear peak between 0.5 and 5 eV, but rises to 54 μm² per μm³ by 5 eV. The sphere's plasmon needs ε₁ near −3.5 and a small ε₂.", "From 5.02 eV to 5.97 eV, ε₁ is negative for one polarisation and positive for another, and that is the widest of several such stretches. But to count as hyperbolic it has to be larger in size than ε₂ in both, and no such range is 0.05 eV wide. Within that stretch it comes nearest at 5.60 eV, where ε is 2.0 + 7.8i across c and −1.1 + 7.2i along c."]}, "run_times": {"this_property": ["r²SCAN single point with independent-particle optics (10 atoms, 256 k-points, 128-point k-mesh for the optics, 185 bands, k·p interpolation between the k-points): 2.8 min on 4 vCPUs (Intel Xeon)."]}}